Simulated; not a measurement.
{"formula": "Hg2CdTe3", "space_group": "Cc", "property": "point defect", "of": {"defect": "Te vacancy", "site": ["Te", "4a", 0.3745, 0.4165, 0.1249]}, "method": {"name": "HSE06 supercell at one k-point, with the atoms held where r²SCAN+rVV10 left them after a search in PBEsol, and corrected for its size", "program": "VASP 6.6.1, with our DFT code for the band gap and the permittivities, and pydefect 0.10.1 for the correction", "known_error": "Seven anion vacancies' levels were 0.5 eV from measured ones on average; those tests had no host whose gap r²SCAN closes."}, "notes": ["A shallow level's depth isn't the hybrid's own, since the model takes its mass and permittivity from the study in r²SCAN."], "caution": "Some of these results are doubtful; see the notes after them.", "values": {"host_band_gap_eV": 0.48, "stable_charges": [2, 1, 0], "further_charges_may_be_stable": true, "transition_levels": [{"charges": "+2/+1", "above_valence_band_eV": 0.48, "below_conduction_band_eV": 0.0, "kind": "shallow donor"}, {"charges": "+1/0", "above_valence_band_eV": 0.48, "below_conduction_band_eV": 0.0, "kind": "shallow donor"}]}, "structure": {"cell": {"a": 7.987, "b": 13.836, "c": 7.992, "beta": 109.48}, "sites": [["Hg", "4a", 0, 0.0832, 0], ["Hg", "4a", 0.0005, 0.25, 0.5005], ["Cd", "4a", -0.0003, 0.4166, 0.9997], ["Te", "4a", 0.3745, 0.4165, 0.1249], ["Te", "4a", 0.3755, 0.0829, 0.1256], ["Te", "4a", 0.3757, 0.2498, 0.6253]], "relaxed_in": "r²SCAN+rVV10", "starting_structure": "a calculated one from the Alexandria database"}, "ground_state": {"method": "r²SCAN+rVV10", "program": "our DFT code", "energy_above_hull_meV_per_atom": 4, "magnetic_order": "none"}, "notes_on_the_results": {"notes": ["Charges from +2 to 0 were calculated, in a supercell of 48 atoms whose images lie 12.2 Å apart. There, at one mean-value k-point, away from Γ, VASP relaxed ten defect structures with PBEsol, and then, with r²SCAN+rVV10, the best at each charge that the defect held. A relaxation stops, often at its first step in the second functional, once it is predicted to gain under 4 meV more in the first or 8 meV in the second, and that gain is counted. One that runs out of steps may have up to 50 meV left. The size correction (after Kumagai and Oba) uses a static permittivity taken as 16.3 to 16.9 by axis. In our DFT code's perturbation theory with r²SCAN a polar vibration is too near zero in frequency to fix the permittivity, and that vibration is taken as real and very soft. That functional gives this crystal a direct gap of only 0.09 eV, so the permittivity is a rough one, from a coarse k-mesh that avoids the points of high symmetry. Of three sites it is on the one that is lowest at a charge of +2, by 0.01 and 0.17 eV in PBEsol. Its other charges were started only there, and on another site its levels may differ.", "VASP then ran HSE06 on two of the defect's structures and on the perfect cell, with the atoms held. Those are the states that were stable in r²SCAN or might become so, and the hybrid hasn't tested any other charge. The valence-band top is the perfect cell's highest level, moved by r²SCAN's step from its k-point to the true top, and the gap of 0.5 eV is HSE06's by our DFT code. Spin–orbit coupling is left out, and may narrow that gap by up to a few tenths of an eV.", "As the Fermi level rises through the gap, the defect's charge goes from +2 to +1, then 0. (+2/+1) is shallow: no deeper state of its electron was found, and a hydrogen-like model with a calculated band mass of 0.05 free-electron masses binds it by under 0.01 eV. (+1/0) is shallow: no deeper state of its electron was found, and a hydrogen-like model with a calculated band mass of 0.05 free-electron masses binds it by under 0.01 eV. No negative state was found to be stable in the gap.", "Counting from the valence-band top, the study from r²SCAN+rVV10's energies, in the same gap, has (+2/0) at 0.29 eV.", "At a charge of +2, its 3 nearest Hg (at first 2.83 Å away) move about 0.7 Å outwards, and its nearest Cd (at first 2.82 Å away) moves about 0.7 Å outwards.", "No run was made at a negative charge, since the search stops where PBEsol shows no level of the defect's own for more electrons, so such a state isn't ruled out.", "With so narrow a gap in r²SCAN the bands are far from parabolic, so the band mass is rough, and so is a shallow level's depth.", "In r²SCAN+rVV10 the crystal's bands meet or nearly do, so its step to the valence-band top is rough.", "The remaining notes are on the crystal's structure and ground state.", "In r²SCAN+rVV10, a gap as narrow as this crystal's is often half the real one, or less."]}, "run_times": {"this_property": ["Our DFT code, r²SCAN single point (12 atoms, 3×3×3 k-mesh): 18 s on 4 vCPUs (AMD EPYC).", "Our DFT code, r²SCAN single point (12 atoms, 240 k-points): 31 s on 16 vCPUs (AMD EPYC).", "Our DFT code, r²SCAN single point with band energies, 3 runs (12 atoms, 5×5×5 k-mesh): from 20 s (bands at 5 k-points) to 43 s (bands at 193 k-points) on 16 vCPUs (AMD EPYC), summing to 84 s.", "Our DFT code, r²SCAN single point with band energies (12 atoms, 60 k-points, bands at 4 k-points): 46 s on 4 vCPUs (Intel Xeon Platinum 8259CL).", "Our DFT code, HSE06 single point (12 atoms, 36 k-points): 99 s on 32 vCPUs (AMD EPYC).", "Our DFT code, HSE06 single point with band energies (12 atoms, 36 k-points, bands at 5 k-points): 2.4 min on 32 vCPUs (Intel Xeon).", "Our DFT code, r²SCAN DFPT permittivity and Born charges with their ground state (12 atoms, 3×3×3 k-mesh): 9.7 min on 16 vCPUs (Intel Xeon).", "Our DFT code, r²SCAN DFPT Γ-point phonons with their ground state (12 atoms, 3×3×3 k-mesh): 31 min on 16 vCPUs (AMD EPYC).", "pydefect, finite-size charge corrections, 9 runs: 2 s each on 4 vCPUs (AMD EPYC), summing to 18 s.", "Its runs, timed or not, include those on the perfect crystal, and the semilocal search for the defect's structures."]}}